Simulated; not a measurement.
{"formula": "Ag2GeO3", "space_group": "P2_12_12_1", "property": "dielectric response", "method": {"name": "r²SCAN perturbation theory, at 0 K", "program": "dft"}, "notes": ["In our tests on crystals that have gaps under 1.5 eV and no Pb or Bi, the electronic permittivity was up to 40% off.", "The indices and the reflectance, at normal incidence, hold well below the gap and above the vibrations, and the polarisability is by Clausius and Mossotti's relation. A single permittivity is a mean over directions, and the single index and the reflectance follow from the mean electronic permittivity. The principal indices are listed lowest first, and the birefringence is their spread.", "Tensors have x along a and y in the plane of a and b, and a Born tensor is that of the atom at its site's listed position, with a row for each direction of the field. An element's sites are numbered in the structure's order.", "The listed frequencies are harmonic, at Γ and transverse, with each degenerate set given once. Stability away from Γ wasn't calculated.", "The static permittivity is for a cell that keeps its shape, so it leaves out any part from a piezoelectric strain.", "The remaining notes are on the crystal's structure and ground state.", "r²SCAN puts Cu's and Ag's filled d levels too high, so such a compound's gap is typically 0.8 to 1.5 eV too narrow, and can close."], "caution": "Some of these results are doubtful; see the notes after them.", "structure": {"cell": {"a": 4.655, "b": 6.985, "c": 10.569}, "sites": [["Ag", "4a", 0.0174, 0.1039, 0.2729], ["Ag", "4a", 0.0905, 0.1292, 0.6245], ["Ge", "4a", 0.019, 0.6319, 0.5646], ["O", "4a", 0.1516, 0.9154, 0.959], ["O", "4a", 0.1945, 0.6436, 0.7107], ["O", "4a", 0.2279, 0.3282, 0.9404]], "relaxed_in": "r²SCAN", "starting_structure": "a calculated one from the Materials Project"}, "values": {"static_permittivity": 9.59, "electronic_permittivity": 5.36, "ionic_permittivity": 4.23, "refractive_index": 2.32, "principal_refractive_indices": [2.26, 2.29, 2.395], "birefringence": 0.135, "reflectance_below_the_gap": 0.157, "electronic_polarisability_Å3_per_formula_unit": 12.2, "static_permittivity_tensor": [[9.38, 0, 0], [0, 9.57, 0], [0, 0, 9.82]], "electronic_permittivity_tensor": [[5.25, 0, 0], [0, 5.74, 0], [0, 0, 5.11]], "born_charges_e": [{"site": "Ag1", "mean": 1.35, "tensor": [[1.42, 0.43, 0.24], [0.32, 1.31, -0.17], [0.1, -0.2, 1.31]]}, {"site": "Ag2", "mean": 1.13, "tensor": [[1.0, -0.08, -0.5], [-0.13, 0.99, 0.04], [-0.54, 0.08, 1.41]]}, {"site": "Ge", "mean": 3.28, "tensor": [[3.29, -0.04, -0.27], [0.29, 3.25, -0.2], [0.22, -0.05, 3.3]]}, {"site": "O1", "mean": -1.84, "tensor": [[-1.52, 0.26, -0.04], [0.36, -1.95, 0.06], [-0.3, 0.22, -2.03]]}, {"site": "O2", "mean": -1.86, "tensor": [[-1.84, 0.07, 0.07], [-0.02, -1.62, -0.12], [-0.34, -0.07, -2.14]]}, {"site": "O3", "mean": -2.06, "tensor": [[-2.35, -0.63, -0.57], [-0.56, -1.98, -0.16], [-0.51, -0.21, -1.84]]}], "infrared_active_frequencies_cm-1": [55, 58, 58, 65, 70, 73, 82, 84, 88, 89, 92, 103, 106, 112, 112, 125, 128, 137, 140, 144, 173, 216, 221, 224, 229, 250, 253, 261, 279, 299, 316, 328, 329, 373, 378, 381, 408, 409, 418, 494, 536, 551, 716, 726, 742, 751, 752, 755, 778, 805, 810], "permittivity_that_each_adds": [0.04, 0.0, 0.03, 0.14, 0.06, 0.0, 0.61, 0.22, 0.0, 0.01, 0.0, 0.01, 0.04, 0.0, 0.1, 0.05, 0.05, 0.28, 0.07, 0.0, 0.1, 0.1, 0.01, 0.07, 0.03, 0.01, 0.32, 0.04, 0.02, 0.04, 0.02, 0.13, 0.26, 0.0, 0.03, 0.38, 0.19, 0.03, 0.14, 0.0, 0.12, 0.05, 0.1, 0.01, 0.15, 0.13, 0.0, 0.04, 0.01, 0.02, 0.01], "other_optical_frequencies_cm-1": [37, 53, 65, 74, 87, 101, 106, 166, 209, 236, 256, 310, 334, 417, 489, 723, 745, 776], "highest_polar_longitudinal_frequency_cm-1": 815}, "ground_state": {"method": "r²SCAN", "program": "dft", "energy_above_hull_meV_per_atom": 15, "magnetic_order": "none"}, "notes_on_the_results": {"notes": ["The k-mesh may be coarse for the vibrations. It wasn't refined further, since a small error in their forces would change the static permittivity by under 4%.", "The least direct gap is only 0.51 eV in r²SCAN, whose gaps are usually too narrow, so the electronic permittivity and the figures that follow from it may be too large. In our tests r²SCAN's ε∞ was 7% above measurement in GaAs, but 29% in Cu₂O, whose band edge has d states.", "Of the 4.23 that the ions add to the mean permittivity, 0.61 comes from the vibration at 82 cm⁻¹ (kinetic energy 86% Ag) and 0.38 from that at 381 cm⁻¹ (88% O). The lowest vibration that adds 0.1 or more is at 65 cm⁻¹ (85% Ag), and adds 0.14. The polar vibrations' mean frequency, weighted by what each adds and taken over inverse squares, is 134 cm⁻¹. That leaves out those under 65 cm⁻¹, which together add only 0.07.", "The lowest optical vibration's kinetic energy is 84% Ag, and the highest one's 97% O."], "on_the_method": {"known_error": "In our tests against measurements, in r²SCAN, electronic permittivities over 5, in transition metals' compounds, were typically 16% too high (12 crystals), and static ones under 20 in those compounds were 13% off (10, mostly measured at room temperature)."}}, "run_times": {"this_property": ["r²SCAN DFPT Γ-point phonons, permittivity and Born charges with their ground state (24 atoms, 120 k-points, 440-point k-mesh for the density and further k-points of its own for the field's response): 43 min on 16 vCPUs (Intel Xeon)."]}}